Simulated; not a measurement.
{"formula": "Ba2TeS", "space_group": "P4/mmm", "property": "spin–orbit splittings at the band edges", "method": {"name": "r²SCAN with spin–orbit coupling", "program": "dft", "known_error": "In our tests on 11 semiconductors with no atom heavier than tellurium, r²SCAN's split-off energies were typically 5% under the measured ones (in Carrier and Wei, arXiv:cond-mat/0403409), while its gaps are usually too narrow, and its spin splittings have had only one test against measurement (Sakano et al., arXiv:1205.3005)."}, "notes": ["The bands, and so the gap, were made self-consistent with spin–orbit coupling, with no atom moved.", "The crystal has an inversion, which with time reversal keeps every level twofold, so no band's spins are split.", "The remaining notes are on the crystal's structure and ground state.", "The gap in r²SCAN+rVV10 is typically 20 to 30% too narrow, by our tests.", "With spin–orbit coupling a gap in r²SCAN+rVV10 is usually too narrow, so it needn't be nearer the real one than the gap without."], "caution": "The crystal's structure or ground state is in some doubt; see the notes after the results.", "structure": {"cell": {"a": 4.764, "c": 6.744}, "sites": [["Ba", "1a", 0, 0, 0], ["Ba", "1d", 0.5, 0.5, 0.5], ["Te", "1b", 0, 0, 0.5], ["S", "1c", 0.5, 0.5, 0]], "relaxed_in": "r²SCAN+rVV10", "starting_structure": "a calculated one from the Open Quantum Materials Database"}, "values": {"r²SCAN_gap_without_the_coupling_eV": 2.11, "r²SCAN_gap_with_the_coupling_eV": 1.86, "valence_top_at": "Γ", "conduction_bottom_at": "Γ", "valence_spin_splitting_meV": 0, "valence_spin_splitting_coefficient_α_eV_Å": 0, "conduction_spin_splitting_meV": 0, "conduction_spin_splitting_coefficient_α_eV_Å": 0}, "ground_state": {"method": "r²SCAN+rVV10", "program": "dft", "energy_above_hull_meV_per_atom": 93, "magnetic_order": "none"}, "notes_on_the_results": {"notes": ["Without the coupling, neither edge is a threefold level that lies clear of the other bands, so no split-off energy is given.", "The remaining notes are on the crystal's structure and ground state.", "Another structure of this formula, one from Alexandria in space group R-3m, lies 62 meV per atom below the crystal."]}, "run_times": {"this_property": ["r²SCAN single point, 2 runs (4 atoms): 3 s (64 k-points) and 5 s (256 k-points) on 4 vCPUs (AMD EPYC).", "r²SCAN single point with band energies, 2 runs (4 atoms, 64 k-points): 4 s (bands at 6 k-points) and 5 s (bands at 61 k-points) on 4 vCPUs (AMD EPYC).", "r²SCAN+SOC single point with band energies (4 atoms, 64 k-points, with a search for the band edges over many further k-points): 7 s on 16 vCPUs (Intel Xeon).", "Together these used 3.0 vCPU-minutes."]}}